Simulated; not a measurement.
{"step": "Rh(cod)* + O* → Rh* + cyclo[CH(O)CH2CH2CHCHCH2CH2CH]*", "abbreviations": {"cod": "1,5-cyclooctadiene, C8H12"}, "face": "Rh(211)", "about": "Part of a network of reactions for the thermal atomic layer deposition of Rh on itself. The slab was cut from the crystal at rev-vdW-DF2's lattice (a = 3.811 Å), and is 8.4 Å thick, with its lowest 50% of atoms held. It has (111) terraces three atoms wide, between (100) steps. In rev-vdW-DF2's tests of this slab with Cl, CO and an adatom, a finer k-mesh than the energies' moved an energy of adsorption by up to 0.02 eV (1.3%), a wider cell (where the site was the same) by 0.006 eV (0.4%), and more held layers by 0.03 eV (1.7%), where the percentages are of those energies' mean size. The clean slab has no moment in rev-vdW-DF2, but r²SCAN+rVV10 has a magnetic state that is 2 meV an atom lower, which isn't used.", "method": "Plane-wave PAW DFT in our DFT code. rev-vdW-DF2 made the structures and vibrations, from starts that learned potentials proposed, and r²SCAN+rVV10, optB88-vdW and RPBE are single points on those structures. optB88-vdW is close kin to rev-vdW-DF2, so their agreement shows little, and RPBE has no dispersion, so it binds large fragments too weakly. A star marks what is adsorbed. Each fragment is alone in its cell on a clean face, where a film that grows is crowded and rough. Energies are electronic, with no zero-point energy unless they say so. The slab is Rh120, with its lowest 60 atoms held, in a cell of 1.78 nm² by 27.5 Å, with a dipole correction. Its k-mesh is 2×2 shifted for structures and 2×2 shifted for energies, which are extrapolated from a Gaussian smearing of 0.2 eV. Each energy had a search for lower electronic states. rev-vdW-DF2's also tested for a magnet, and the other methods have spin only where it found one. Wavenumbers are with the slab held still, so by the reduced mass the stretch of a bond to one of its atoms is too low, by up to about half where that atom is much the lighter. Reactants and products are each at their lowest found, and apart, from runs that aren't among those timed here. Atoms count as bonded within 1.22 times the sum of their covalent radii plus 0.1 Å, and hollows of different stacking aren't told apart.", "search": "The learned potential PET-MAD began 64 scans, and refined the lowest. Another learned potential climbed from 32 copies of the lowest tops. DFT tried 1 of the lowest paths, and a lower one may exist. Moves between sites and conformers are taken to be faster than the step. One calculator jumped between all these structures, which is the likely cause of any warning on its trajectory's energy.", "known_errors": ["Against 15 barriers of small molecules on Ru, Rh, Ir and NiAl, derived from measurements (three are those of functionals that match molecular beams, one of them RPBE), the mean absolute error was 0.41 eV (46% of the mean size) in rev-vdW-DF2, 0.50 (55%) in r²SCAN+rVV10, 0.35 (39%) in optB88-vdW and 0.16 (18%) in RPBE. On average rev-vdW-DF2 put the 7 from the gas 0.56 eV (77%) too low, the 5 splittings on the surface 0.29 eV (31%) too low and the 3 recombinations 0.28 eV (22%) too high. In rev-vdW-DF2, 29 differences between them of over 0.2 eV (0.87 on average) were 58% off, and 86% had the right sign. So rev-vdW-DF2 missed our pass mark (0.2 eV and 25%, with differences under 50% off and 85% right in sign). RPBE met it. Trends between faces are barely tested. No measured case had a halogen, a precursor or a large ligand, or was on Mo or a silicide.", "In all 26 whole reactions that were checked against tabulated enthalpies (of metal halides, carbonyls and RuO₄), all four methods put the way from the gaseous precursor to the film too far uphill, by a mean 1.6 to 1.9 eV a molecule (47% to 57% of the mean size). Their spread doesn't show this error, and how it's shared among the steps is unknown.", "A random 162 steps were searched again on PET-MAD alone, about three times as hard and from another seed. In rev-vdW-DF2 its top was over 0.1 eV lower (about 14% of a typical barrier) in 24, and that much higher in 11. Only 10 of the lower ones were converged saddles that lead to the products, and those were at most 0.5 eV lower.", "As a test of the program alone, VASP made r²SCAN+rVV10 single points on the same structures for 1099 steps of smaller fragments without spin. Its barriers differed from our DFT code's by a mean 0.004 eV (0.6% of their mean size), and by at most 0.03."], "outcome": "The top is a saddle that was converged on DFT's forces, with a negative curvature along its mode. DFT relaxations from its two sides gave the structures before and after it. Those could stop at 0.05 eV/Å, so either may be a shelf and no true minimum. It's the highest point of a path of several stages, not all of which DFT followed.", "top_above_the_reactants_eV": {"r²SCAN+rVV10": 2.67, "optB88-vdW": 2.67, "RPBE": 2.97}, "reaction_energy_eV": {"rev-vdW-DF2": 0.94, "r²SCAN+rVV10": 0.92, "optB88-vdW": 1.01, "RPBE": 1.2, "range": "0.28 eV, 28% of their mean size (0.09 eV without RPBE)", "signs": "agree"}, "rates": {"about": "By transition-state theory, at kT/h over the highest in free energy of the top and the two sides, with no tunnelling, diffusion or count of equivalent paths. Where two fragments meet, a constant is per site, and is to be multiplied by both coverages. The adsorbate's atoms vibrate harmonically on a rigid slab, with imaginary modes and those under 50 cm⁻¹ raised to that, which understates the entropy of what is loosely bound.", "°C": [200, 300, 400], "forward": {"rev-vdW-DF2_zero_point_change_to_the_top_eV": 0.0, "rev-vdW-DF2_prefactor_over_the_top_at_300_°C_per_s": "1.6e+11", "log10_rate_constant_per_s": {"rev-vdW-DF2": [-17.2, -12.2, -8.8], "r²SCAN+rVV10": [-17.2, -12.3, -8.8], "optB88-vdW": [-17.2, -12.3, -8.9], "RPBE": [-20.4, -15.0, -11.1], "range": [3.2, 2.8, 2.3], "range_without_RPBE": [0.0, 0.1, 0.1]}}, "backward": {"rev-vdW-DF2_zero_point_change_to_the_top_eV": 0.01, "rev-vdW-DF2_prefactor_over_the_top_at_300_°C_per_s": "1.5e+12", "log10_rate_constant_per_s": {"rev-vdW-DF2": [-6.2, -3.0, -0.7], "r²SCAN+rVV10": [-6.5, -3.3, -1.0], "optB88-vdW": [-5.6, -2.5, -0.3], "RPBE": [-6.8, -3.4, -1.1], "range": [1.2, 0.9, 0.8], "range_without_RPBE": [0.9, 0.8, 0.7]}}}, "in_rev-vdW-DF2": {"apart": {"Rh(cod)*": "Rh to 5 Rh", "O*": "O to 2 Rh", "Rh*": "Rh to 5 Rh", "cyclo[CH(O)CH2CH2CHCHCH2CH2CH]*": "O to 1 Rh; C to 1 Rh (×2); H to 1 Rh (×2); C to 2 Rh"}, "along_the_path": {"before": {"eV_against_the_top_on_the_structures_mesh": -0.72, "parting_Rh1–C14_Å": 2.07, "forming_C4–O22_Å": 1.48, "bonded": "Rh to 5 Rh; C to 1 Rh (×2); O to 3 Rh"}, "top": {"eV_against_the_top_on_the_structures_mesh": 0.0, "parting_Rh1–C14_Å": 3.24, "forming_C4–O22_Å": 1.46, "bonded": "Rh to 4 Rh; C to 1 Rh (×3); H to 1 Rh; O to 3 Rh"}, "after": {"eV_against_the_top_on_the_structures_mesh": -0.88, "parting_Rh1–C14_Å": 4.65, "forming_C4–O22_Å": 1.47, "bonded": "Rh to 5 Rh; C to 1 Rh (×3); H to 1 Rh; O to 3 Rh"}}, "at_the_top": {"bonds_to_the_slab_Å": {"Rh1–Rh(s)": [2.44, 2.49, 2.67, 2.81], "C2–Rh(s)": [2.14], "C12–Rh(s)": [2.14], "H13–Rh(s)": [2.0], "C14–Rh(s)": [2.19], "O22–Rh(s)": [2.11, 2.13, 2.14]}, "own_bonds_Å": {"C2–C4": 1.53, "C4–C6": 1.54, "C6–C9": 1.55, "C9–C12": 1.52, "C12–C14": 1.43, "C14–C16": 1.53, "Rh1–C19": 2.43, "C2–C19": 1.52, "C16–C19": 1.55, "Rh1–H21": 1.84, "C19–H21": 1.17, "C4–O22": 1.46}, "bader_charge_e": -0.46, "bader_charges_e": {"Rh1": 0.07, "C2": -0.1, "C4": 0.42, "C6": 0.04, "C9": 0.05, "C12": -0.11, "C14": -0.08, "C16": 0.04, "C19": -0.03, "O22": -0.92}, "work_function_eV": {"clean": 5.14, "with_it": 4.2}, "d_band_centre_of_the_bonded_atoms_when_clean_eV": -1.76, "largest_move_of_a_slab_atom_Å": 0.29, "wavenumbers_cm-1": "27 68 87 104 130 160 181 194 232 265 276 294 311 344 375 429 468 511 600 649 670 701 769 779 808 829 833 846 931 950 964 977 1006 1037 1072 1106 1128 1152 1171 1195 1233 1244 1252 1296 1306 1310 1322 1330 1344 1399 1421 1427 1451 1591 2209 2564 2847 2904 2905 2935 2940 2952 2961 2984 2991 3011"}}, "notes": ["Whatever has over nine atoms other than H is in a wider cell than the rest. Each energy is taken against its own cell's clean slab."], "doubts": ["Some of these results are doubtful; see the notes after them."], "notes_on_the_results": {"doubts": ["On a rigid slab the saddle has no imaginary mode, so its lowest one is left out of the rates."]}, "run_times": ["a search for a fragment's poses with the learned potential PET-MAD (141 atoms): 1,774 s on 16 vCPUs (Intel Xeon).", "a search for a step's saddles with the learned potential PET-MAD (142 atoms): 9,192 s on 16 vCPUs (Intel Xeon).", "rev-vdW-DF2 search for a saddle and its ends in our DFT code, with the learned potential PET-MAD choosing the steps (142 atoms): 2,661 s on 16 vCPUs (Intel Xeon).", "rev-vdW-DF2 relaxation of a slab in our DFT code (120 atoms): 124 s on 16 vCPUs (AMD EPYC).", "rev-vdW-DF2 single point on a slab in our DFT code, with a search for lower electronic states, 3 runs (120 to 142 atoms): 92 to 2,078 s each on 16 vCPUs (AMD EPYC, Intel Xeon).", "r²SCAN+rVV10 single point on a slab in our DFT code, with a search for lower electronic states, 2 runs (120 to 142 atoms): 231 to 477 s each on 16 vCPUs (AMD EPYC, Intel Xeon).", "optB88-vdW single point on a slab in our DFT code, with a search for lower electronic states, 2 runs (120 to 142 atoms): 116 to 150 s each on 16 vCPUs (AMD EPYC).", "RPBE single point on a slab in our DFT code, with a search for lower electronic states, 2 runs (120 to 142 atoms): 76 to 80 s each on 16 vCPUs (AMD EPYC).", "searches for saddles and their ends with a learned potential, and not DFT (142 atoms): 52 s on one shared H100.", "rev-vdW-DF2 force constants of an adsorbate by finite differences in our DFT code, 4 runs (142 atoms): 1,932 to 5,611 s each on 16 vCPUs (Intel Xeon)."]}